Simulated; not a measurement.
{"formula": "Cs3Tm3PaS8", "space_group": "R-3m", "property": "effective masses", "method": {"name": "r²SCAN+rVV10 without spin–orbit coupling or phonons, as the bare bands' conductivity masses, averaged over each edge's carriers at 300 K", "program": "Our DFT code and BoltzTraP2 26.3.1", "known_error": "We have no test on magnets or on bands as narrow as its holes', whose masses depend strongly on the functional, and whose real carriers often hop as small polarons."}, "notes": ["A carrier's mass is the harmonic mean over directions.", "The distance to the next band is the least at one k-point, among the states within 0.1 eV of the edge.", "The masses are averaged over magnetic domains.", "Real 4f levels, which are left out, can lie within the gap, and then take the place of a band edge.", "The moments are held in their order, which a real crystal may have lost at 300 K. Another order, even of nearly the same energy, can halve or double a heavy mass.", "Values are capped at 50 mₑ. A heavier mass is only rough, and the interpolation's noise can make it far too light.", "In reality an actinide's 5f bands are much changed by spin–orbit coupling and by correlation, which are left out, so the figures for any edge that is made of them are only a rough guide.", "The remaining notes are on the crystal's structure and ground state.", "Few compounds of Pa have been made, so a missing competing phase is likelier than usual.", "Tm is calculated as trivalent, with its 4f electrons held in the core, so their moment and levels are left out. Its PAW file is pslibrary's, regenerated with an added f projector that was set by agreement with VASP.", "Tm's empty 4f level may really lie below the conduction band, and narrow the gap.", "A partly filled 5f shell has several states in r²SCAN, and a calculation can end in one that is up to 0.1 eV per atom above the lowest, with another gap and another ranking of the magnetic orders.", "r²SCAN puts the filled 5f levels of protactinium too high and the empty ones too low, so the real gap may be much wider than r²SCAN's.", "The ground state's values with spin–orbit coupling are our DFT code's without it, plus the changes that VASP finds in r²SCAN, since our DFT code can't add it with our PAW files that hold 4f electrons in the core.", "r²SCAN+rVV10 can choose the wrong magnetic order, or give one to a crystal that really has none."], "caution": "Some of these results are doubtful; see the notes after them.", "values": {"electron_mass_mₑ": 0.59, "electron_masses_by_direction_mₑ": {"in the ab plane": 0.58, "along c": 0.63}, "electron_density_of_states_mass_mₑ": 0.57, "effective_density_of_conduction_states_at_300_K_per_cm3": 1.1e+19, "distance_to_the_next_conduction_band_of_its_spin_eV": 0.29, "hole_mass_mₑ": "over 50", "hole_masses_by_direction_mₑ": {"in the ab plane": "over 50", "along c": "over 50"}, "hole_density_of_states_mass_mₑ": 15, "effective_density_of_valence_states_at_300_K_per_cm3": 1.5e+21, "distance_to_the_next_valence_band_of_its_spin_eV": 2.19}, "structure": {"cell": {"a": 7.969, "c": 24.347}, "sites": [["Cs", "9d", 0.5, 0, 0.5], ["Tm", "9e", 0.5, 0, 0], ["Pa", "3a", 0, 0, 0], ["S", "6c", 0, 0, 0.2741], ["S", "18h", 0.1652, 0.8348, 0.6068]], "relaxed_in": "r²SCAN+rVV10", "starting_structure": "a calculated one from the Alexandria database"}, "ground_state": {"method": "r²SCAN+rVV10", "program": "our DFT code", "energy_above_hull_meV_per_atom": 2, "magnetic_order_without_4f_moments": "antiferromagnetic", "kind_of_order_is_decided_in_this_method": false}, "notes_on_the_results": {"notes": ["Holes: 170 mₑ in the ab plane and 160 along c, with a harmonic mean of 170. Their density-of-states mass, with all bands and valleys, is 15.2 mₑ. At the edge's own wavevector, the next band of its spin lies 2.35 eV lower. Among the states within 0.1 eV of the edge, that vertical distance falls to about 2.19 eV.", "The gap of these bands, 0.43 eV, is well under HSE06's, 1.72, so their edges may be other states than the real ones, or have other shapes.", "The magnetic cell is twice as large as the crystal's primitive cell. That folds the bands, so the next band can be the same one, brought from another wavevector.", "The remaining notes are on the crystal's structure and ground state.", "The ground state's moments on protactinium are the spins alone, without the orbital moments that spin–orbit coupling brings. The real moments on protactinium, and their order, may be quite different, or they may vanish.", "The magnetic order is undecided, since the lowest states are too close to rank with confidence. The spins lie 8.0 Å or more apart and hardly couple, so they would be paramagnetic at all but the lowest temperatures.", "The gap depends on the order: in r²SCAN+rVV10 and on the same k-points, another state, with a net moment of 1.0 μB per formula unit, has a gap that is 0.06 eV narrower.", "The ground state's band edges weren't searched for again with spin–orbit coupling, so its gap with that may be too wide."]}, "run_times": {"this_property": ["Our DFT code, r²SCAN+rVV10 single point with band energies, 6 runs (30 atoms, 54 k-points, spin-polarised): from 74 s (bands at 1 k-point) to 7.8 min (bands at 320 k-points) on 16 vCPUs (Intel Xeon), summing to 26 min.", "BoltzTraP2, band interpolation and Boltzmann transport (30 atoms, 8 bands, 263 irreducible k-points): 3 s on 4 vCPUs (AMD EPYC).", "Together these used 7.0 vCPU-hours."]}}